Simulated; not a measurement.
{"formula": "AlAsO4", "space_group": "I-4", "property": "spin–orbit splittings at the band edges", "method": {"name": "r²SCAN with spin–orbit coupling", "program": "dft", "known_error": "In our tests on 11 semiconductors with no atom heavier than tellurium, r²SCAN's split-off energies were typically 5% under the measured ones (in Carrier and Wei, arXiv:cond-mat/0403409), while its gaps are usually too narrow, and its spin splittings have had only one test against measurement (Sakano et al., arXiv:1205.3005)."}, "notes": ["The bands, and so the gap, were made self-consistent with spin–orbit coupling, with no atom moved.", "The remaining notes are on the crystal's structure and ground state.", "A real form can lie above another if it is made at high pressure or temperature. DFT can also misrank two forms, as r²SCAN puts rutile above anatase, and hcp Co above bcc.", "The gap in r²SCAN is typically 20 to 30% too narrow, by our tests."], "caution": "The crystal's structure or ground state is in some doubt; see the notes after the results.", "values": {"r²SCAN_gap_without_the_coupling_eV": 5.37, "r²SCAN_gap_with_the_coupling_eV": 5.36, "valence_top_at": "Γ", "conduction_bottom_at": "Γ", "valence_spin_splitting_meV": 0, "valence_spin_splitting_coefficient_α_eV_Å": "under 0.05", "conduction_spin_splitting_meV": 0, "conduction_spin_splitting_coefficient_α_eV_Å": "under 0.05"}, "structure": {"cell": {"a": 5.087, "c": 7.557}, "sites": [["Al", "2a", 0, 0, 0], ["As", "2c", 0, 0.5, 0.25], ["O", "8g", 0.1268, 0.2587, 0.126]], "relaxed_in": "r²SCAN", "starting_structure": "a calculated one from the Materials Project"}, "ground_state": {"method": "r²SCAN", "program": "dft", "energy_above_hull_meV_per_atom": 13, "magnetic_order": "none"}, "notes_on_the_results": {"notes": ["Without the coupling, neither edge is a threefold level that lies clear of the other bands, so no split-off energy is given.", "Spins at the valence edge: the band's two branches lie within 1 meV of each other. Near Γ they have no splitting that is linear in k, or one with a coefficient under 0.05 eV Å.", "Spins at the conduction edge: the band's two branches lie within 1 meV of each other. Near Γ they have no splitting that is linear in k, or one with a coefficient under 0.05 eV Å.", "The remaining notes are on the crystal's structure and ground state.", "The crystal lies 13 meV per atom above another structure of this formula, a measured one (COD 9008401) in space group P3_221."]}, "run_times": {"this_property": ["r²SCAN+SOC single point with band energies (6 atoms, 5×5×5 k-mesh, with a search for the band edges): 13 s on 16 vCPUs (AMD EPYC)."]}}